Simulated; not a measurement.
{"formula": "CaCe2I6", "space_group": "C2/m", "property": "electric field gradients and quadrupole couplings", "method": {"name": "r²SCAN+rVV10", "program": "dft", "known_error": "In our tests on 74 crystals, none a known magnet or with a U, 83 quadrupole couplings lay typically 10% from the measured ones, but small ones can be far off, and in four salts with nearly degenerate d orbitals Fe's Mössbauer splittings were mostly 1.6 to 3 times too large."}, "notes": ["The gradients are for atoms at rest. Vzz is the tensor's principal value of largest size. A coupling is the size of eQVzz/h, for the isotope's tabulated quadrupole moment Q (Stone, IAEA, INDC(NDS)-0833, 2021). A site's number counts its element's sites in the structure's order.", "Spin–orbit coupling is left out, which can move the gradients at and beside Ce and I. In our tests it moved some heavy elements' by next to nothing, and Bi's in Bi₂Se₃ by over half.", "The gradients are those of the magnetic state, whose order, uneven filling of the orbitals or slight distortion can give a site a gradient or an asymmetry that the structure's symmetry forbids. Where it makes a site's atoms differ, the largest is given. An NQR line leaves out the hyperfine field of that order, which would split it.", "The remaining notes are on the crystal's structure and ground state.", "r²SCAN leaves the 4f electron of trivalent Ce at the Fermi level, which can make an insulator a metal. A partly filled 4f shell has several states in r²SCAN, and a calculation can end in one that is up to 0.1 eV per atom above the lowest.", "The ground state leaves out spin–orbit coupling, which may narrow its gap.", "Beside the open 4f shell of trivalent Ce, Eu or Yb, the gap in r²SCAN+rVV10 usually opens at the 4f levels, and was 4 to 8 times too narrow in our tests on five oxides.", "r²SCAN+rVV10 can choose the wrong magnetic order, or give one to a crystal that really has none."], "caution": "Some of these results are doubtful; see the notes after them.", "structure": {"cell": {"a": 16.598, "b": 4.319, "c": 10.572, "beta": 106.48}, "sites": [["Ca", "2a", 0, 0, 0], ["Ce", "4i", 0.3176, 0, 0.6407], ["I", "4i", 0.0299, 0, 0.3062], ["I", "4i", 0.3227, 0, 0.3385], ["I", "4i", 0.3603, 0, 0.9655]], "relaxed_in": "r²SCAN+rVV10", "starting_structure": "a calculated one from the Alexandria database"}, "values": {"sites": {"Ca": {"Vzz_1e21_V_per_m2": -0.36, "asymmetry": 0.78, "isotope": "43Ca", "quadrupole_coupling_size_MHz": 0.351, "highest_NQR_line_MHz": 0.07}, "Ce": {"Vzz_1e21_V_per_m2": null}, "I1": {"Vzz_1e21_V_per_m2": 2.57, "asymmetry": 0.12, "Vzz_axis": "at 70° to its shortest bond (to Ca)", "isotope": "127I", "quadrupole_coupling_size_MHz": 42.8, "highest_NQR_line_MHz": 12.8}, "I2": {"Vzz_1e21_V_per_m2": 4.13, "asymmetry": 0.49, "Vzz_axis": "at 42° to its shortest bond (to Ce)", "isotope": "127I", "quadrupole_coupling_size_MHz": 68.7, "highest_NQR_line_MHz": 19.8}, "I3": {"Vzz_1e21_V_per_m2": 2.61, "asymmetry": 0.31, "Vzz_axis": "at 58° to its shortest bond (to Ca)", "isotope": "127I", "quadrupole_coupling_size_MHz": 43.4, "highest_NQR_line_MHz": 12.8}}}, "ground_state": {"method": "r²SCAN+rVV10", "program": "dft", "energy_above_hull_meV_per_atom": 14, "magnetic_order": "antiferromagnetic", "kind_of_order_is_decided_in_this_method": false}, "notes_on_the_results": {"notes": ["In 10²¹ V/m², Vzz comes out as +1.26 (asymmetry 0.87) at Ce. That isn't given as a value, since the f shell may be partly filled, and this calculation can't be relied on for which of its orbitals are filled.", "By Löwdin's projections, I1's p orbital along the axis of Vzz holds 1.75 electrons, and the two across it 1.78 each on average; I2's p orbital along the axis of Vzz holds 1.72 electrons, and the two across it 1.76 each on average; I3's p orbital along the axis of Vzz holds 1.78 electrons, and the two across it 1.80 each on average. These counts move charge from anions to cations, so they compare only between sites with like neighbours, and to about 0.03 electron. In our tests an imbalance of under 0.2 electron followed the gradient poorly.", "Where the asymmetry is near 1, Vzz's sign and axis say little.", "The remaining notes are on the crystal's structure and ground state.", "The magnetic order is undecided, since the states that were compared may fill their orbitals differently."]}, "run_times": {"this_property": ["r²SCAN+rVV10 single point with electric field gradients (18 atoms, 60 k-points, spin-polarised): 5.8 min on 16 vCPUs (AMD EPYC).", "r²SCAN+rVV10 single point (18 atoms, 60 k-points, spin-polarised): 8.0 min on 16 vCPUs (Intel Xeon).", "Together these used 3.7 vCPU-hours."]}}